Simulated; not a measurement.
{"step": "Ir(acac)3* → Ir(acac)2* + acac*", "covered_by": "acac*, 3 in the cell, or 1.9 a nm²", "abbreviations": {"acac": "acetylacetonate, C5H7O2"}, "face": "Ir(111)", "about": "Part of a network of reactions for the thermal atomic layer deposition of Ir on itself. The slab was cut from the crystal at rev-vdW-DF2's lattice (a = 3.859 Å), and is 11.1 Å thick, with its lowest 67% of atoms held. In rev-vdW-DF2's tests of this slab with Cl, CO and an adatom, a finer k-mesh than the energies' moved an energy of adsorption by up to 0.02 eV (1.0%), a wider cell (where the site was the same) by 0.05 eV (2.3%), and more held layers by 0.06 eV (2.9%), where the percentages are of those energies' mean size.", "method": "Plane-wave PAW DFT in our DFT code. rev-vdW-DF2 made the structures and vibrations, from starts that learned potentials proposed, and r²SCAN+rVV10, optB88-vdW and RPBE are single points on those structures. optB88-vdW is close kin to rev-vdW-DF2, so their agreement shows little. RPBE has no dispersion, so it binds large fragments too weakly, to the slab and to each other. A star marks what is adsorbed. Energies are electronic, with no zero-point energy unless they say so. PET-MAD ran with D3 dispersion. The slab is Ir150, with its lowest 100 atoms held, in a cell of 1.61 nm² by 32.5 Å, with a dipole correction. Its k-mesh is 2×2 shifted for structures and 3×3 shifted for energies, which are extrapolated from a Gaussian smearing of 0.2 eV. Each energy had a search for lower electronic states. rev-vdW-DF2's also tested for a magnet, and the other methods have spin only where it found one. In a bond or a structure the slab's atoms are marked (s) and the layer's (l), and z is from the slab's highest atom under the layer alone. Atoms count as bonded within 1.22 times the sum of their covalent radii plus 0.1 Å, and hollows of different stacking aren't told apart. Wavenumbers are with the slab held still, so by the reduced mass the stretch of a bond to one of its atoms is too low, by up to about half where that atom is much the lighter. The layer is held still too, so the stretch of a heavy atom's bond to one of its light atoms can be several times too low. The layer's copies are spectators, and whatever the equation names is added to them. Every structure has that same count, which stay whole on the slab but are arranged anew, and its energy is taken against the layer alone, as its own search arranged it, which needn't be the lowest way. What is added can squeeze the spectators into the rest of a small cell, which can cost more than on a wide face at this coverage. Only a metal atom that is added, bare or in a complex, may bond to spectators, and not if one of its ligands is their like. Any other bond to one counts as another species, and so as another step. Whether such a layer would form, or last at a process's temperature, isn't tested here. Each reactant and product is at its lowest found, in a cell of its own with the whole layer. But Ir(acac)3* was sought by landing the free molecule, so a lower form may lie behind a barrier. A path may pass through such a form, and the values still count from the given one.", "the_layer_alone_in_rev-vdW-DF2": {"copies_by_their_bonds": {"C to 1 Ir (×2); O to 1 Ir (×2)": 3}}, "search": "The learned potential PET-MAD began 32 scans, tried tops in 48 further arrangements of the spectators, and refined the lowest. A further search put DFT's top on the clean face among the spectators. DFT tried only the lowest few paths, and a lower one may exist. Moves between sites, of the spectators too, are taken to be faster than the step.", "known_errors": ["Against 15 barriers of small molecules on Ru, Rh, Ir and NiAl, derived from measurements (three are those of functionals that match molecular beams, one of them RPBE), the mean absolute error was 0.41 eV (46% of the mean size) in rev-vdW-DF2, 0.50 (55%) in r²SCAN+rVV10, 0.35 (39%) in optB88-vdW and 0.16 (18%) in RPBE. On average rev-vdW-DF2 put the 7 from the gas 0.56 eV (77%) too low, the 5 splittings on the surface 0.29 eV (31%) too low and the 3 recombinations 0.28 eV (22%) too high. In rev-vdW-DF2, 29 differences between them of over 0.2 eV (0.87 on average) were 58% off, and 86% had the right sign. So rev-vdW-DF2 missed our pass mark (0.2 eV and 25%, with differences under 50% off and 85% right in sign). RPBE met it. Trends between faces are barely tested. No measured case had a halogen, a precursor or a large ligand, or was on Mo or a silicide.", "In all 26 whole reactions that were checked against tabulated enthalpies (of metal halides, carbonyls and RuO₄), all four methods put the way from the gaseous precursor to the film too far uphill, by a mean 1.6 to 1.9 eV a molecule (47% to 57% of the mean size). Their spread doesn't show this error, and how it's shared among the steps is unknown.", "That check is of clean faces. Among spectators only two values were checked, water's binding among O on Ru and CO's barrier to burning among O on Rh (with 0.44 of a layer, against the measured 0.5), and the mean absolute error was 0.18 eV (20% of the mean size) in rev-vdW-DF2, 0.33 (37%) in r²SCAN+rVV10, 0.18 (21%) in optB88-vdW and 0.27 (30%) in RPBE. These are too few for a pass.", "A lower arrangement may exist. A fragment that is no step's reactant has seldom had such a start.", "Of 161 random states and tops on covered faces, a search twice as long from another seed found one lower by over 0.1 eV for 29 (18%), by 1.12 eV at most, and only a higher one for 25. It found one for 1 of the 2 that had none.", "In 14 random cases with no spin in the narrower cells, VASP's r²SCAN+rVV10 gave the saddles' heights over their two ends within 0.008 eV of this program's on average (1.0% of their mean size), and 0.04 eV at worst."], "outcome": "The top is a saddle that was converged on DFT's forces, with a negative curvature along its mode. DFT relaxations from its two sides gave the structures before and after it. Those could stop at 0.05 eV/Å, so either may be a shelf and no true minimum. It's the highest point of a path of several stages, not all of which DFT followed. The reactants are still whole on both sides of this saddle, so it only changes how they're bound. A further search went on from there towards the products, and its top lies 0.09 eV lower in rev-vdW-DF2.", "top_above_the_reactants_eV": {"covered": {"rev-vdW-DF2": 2.05, "r²SCAN+rVV10": 1.55, "optB88-vdW": 2.18, "RPBE": 5.53, "range": "3.98 eV, 141% of their mean size (0.63 eV without RPBE)"}, "clean": {"rev-vdW-DF2": 1.4, "r²SCAN+rVV10": 1.53, "optB88-vdW": 1.24, "RPBE": 1.28}}, "top_above_the_free_molecule_eV": {"covered": {"rev-vdW-DF2": 1.0, "r²SCAN+rVV10": 0.22, "optB88-vdW": 0.73, "RPBE": 6.37, "range": "6.15 eV, 296% of their mean size (0.78 eV without RPBE)", "signs": "agree"}, "clean": {"rev-vdW-DF2": -0.82, "r²SCAN+rVV10": -1.52, "optB88-vdW": -0.98, "RPBE": 2.8}}, "rise_of_the_top_from_the_clean_face_eV": {"rev-vdW-DF2": 1.82, "r²SCAN+rVV10": 1.75, "optB88-vdW": 1.71, "RPBE": 3.57, "range": "1.86 eV, 84% of their mean size (0.11 eV without RPBE)", "signs": "agree"}, "rates": {"about": "By transition-state theory, at kT/h over the highest in free energy of the top and the two sides, with no tunnelling, diffusion or count of equivalent paths. Where two fragments meet, a constant is per site, and is to be multiplied by both coverages. The adsorbate's atoms vibrate harmonically on a rigid slab, with imaginary modes and those under 50 cm⁻¹ raised to that, which understates the entropy of what is loosely bound. They leave out the layer's own vibrations and the entropy of its arrangements. The products apart have no energy here, so no rise to them is counted.", "°C": [200, 300, 400], "forward": {"rev-vdW-DF2_zero_point_change_to_the_top_eV": -0.01, "rev-vdW-DF2_prefactor_over_the_top_at_300_°C_per_s": "3.2e+09", "log10_rate_constant_per_s": {"rev-vdW-DF2": [-12.1, -8.4, -5.8], "r²SCAN+rVV10": [-6.9, -4.1, -2.1], "optB88-vdW": [-13.5, -9.5, -6.7], "RPBE": [-49.3, -39.1, -31.9], "range": [42.4, 35.0, 29.8], "range_without_RPBE": [6.6, 5.4, 4.6]}}, "from_the_gas": {"about": "Of an ideal gas that is trapped at every collision, and then either leaves or takes this step, on 15 sites a nm². It assumes a free way to where the path begins, which may be a ready hole in the layer, so the real chance may be orders of magnitude lower.", "collisions_per_site_and_s_at_10_Pa": [3600.0, 3300.0, 3100.0], "log10_chance_per_collision_if_the_way_in_is_free": {"rev-vdW-DF2": [-21.7, -19.8, -18.4], "r²SCAN+rVV10": [-13.5, -13.0, -12.6], "optB88-vdW": [-18.9, -17.5, -16.5], "RPBE": [-79.0, -67.1, -58.7], "range": [65.5, 54.1, 46.1], "range_without_RPBE": [8.2, 6.8, 5.8]}}}, "in_rev-vdW-DF2": {"apart": {"Ir(acac)3*": "no bond to the slab"}, "along_the_path": {"before": {"eV_against_the_top_on_the_structures_mesh": -0.89, "parting_Ir1–O35_Å": 2.01, "bonded": "C to 1 Ir (×4); O to 1 Ir (×2)"}, "top": {"eV_against_the_top_on_the_structures_mesh": 0.0, "parting_Ir1–O35_Å": 2.03, "bonded": "C to 1 Ir (×3); O to 1 Ir (×2)"}, "after": {"eV_against_the_top_on_the_structures_mesh": -1.41, "parting_Ir1–O35_Å": 2.0, "bonded": "Ir to 1 Ir; C to 1 Ir (×4); O to 1 Ir (×3)"}}, "at_the_top": {"bonds_to_the_slab_Å": {"C8–Ir(s)": [2.2], "C10–Ir(s)": [2.17], "O15–Ir(s)": [2.08], "C36–Ir(s)": [2.2], "O43–Ir(s)": [2.14]}, "own_bonds_Å": {"C2–C6": 1.5, "Ir1–O7": 1.99, "C6–O7": 1.28, "C6–C8": 1.44, "C8–C10": 1.5, "C10–C11": 1.52, "Ir1–O15": 2.02, "C10–O15": 1.44, "C16–C20": 1.51, "Ir1–O21": 2.02, "C20–O21": 1.29, "C20–C22": 1.39, "C22–C24": 1.41, "C24–C25": 1.51, "Ir1–O29": 2.05, "C24–O29": 1.28, "C30–C34": 1.5, "Ir1–O35": 2.03, "C34–O35": 1.27, "C34–C36": 1.47, "C36–C38": 1.46, "C38–C39": 1.49, "C38–O43": 1.27}, "bader_charge_e": -0.28, "bader_charges_e": {"Ir1": 1.38, "C2": 0.02, "C6": 0.72, "O7": -1.07, "C8": -0.14, "C10": 0.35, "C11": 0.02, "O15": -0.94, "C16": 0.03, "C20": 0.7, "O21": -1.02, "C22": -0.05, "C24": 0.76, "C25": 0.02, "O29": -1.06, "C30": 0.0, "C34": 0.78, "O35": -1.09, "C36": -0.11, "C38": 0.78, "C39": 0.01, "O43": -1.06}, "work_function_eV": {"the_layer_alone": 4.07, "with_it": 3.08}, "wavenumbers_cm-1": "38i 27 47 66 70 80 98 104 105 113 123 141 148 157 164 172 181 193 208 224 229 234 242 250 252 256 268 269 276 284 292 305 308 313 351 392 419 426 430 446 453 478 505 532 557 564 593 611 619 641 647 665 680 710 765 794 823 865 903 925 935 935 952 970 980 983 1000 1002 1003 1009 1012 1013 1014 1023 1033 1073 1131 1157 1181 1210 1211 1259 1310 1330 1336 1337 1342 1347 1349 1385 1387 1392 1397 1399 1405 1407 1409 1414 1416 1419 1421 1430 1449 1461 1470 1494 1510 1533 2884 2914 2916 2940 2944 2946 2951 2988 2990 3005 3009 3017 3035 3046 3049 3051 3069 3069 3104 3106 3142", "to_the_nearest_spectators_Å": ["H9–O(l) 1.77", "H37–O(l) 2.08", "H31–O(l) 2.14"], "structure_Å": "Ir1 0.00 0.00 2.98; C2 2.07 -3.67 3.15; H3 1.84 -4.68 2.78; H4 2.13 -3.67 4.25; H5 3.06 -3.37 2.76; C6 1.05 -2.66 2.73; O7 1.35 -1.46 3.05; C8 -0.15 -3.13 2.08; H9 -0.28 -4.19 2.33; C10 -1.48 -2.46 1.99; C11 -2.46 -2.81 3.10; H12 -1.97 -2.74 4.08; H13 -3.30 -2.11 3.07; H14 -2.85 -3.82 2.95; O15 -1.36 -1.02 1.89; C16 -1.13 -1.51 6.84; H17 -0.72 -1.39 7.85; H18 -2.18 -1.16 6.83; H19 -1.14 -2.57 6.57; C20 -0.34 -0.73 5.82; O21 -0.83 -0.81 4.63; C22 0.80 -0.03 6.20; H23 1.09 -0.08 7.25; C24 1.59 0.78 5.36; C25 2.76 1.54 5.94; H26 3.54 1.66 5.19; H27 2.43 2.54 6.26; H28 3.17 1.03 6.83; O29 1.40 0.98 4.11; C30 -3.00 3.15 3.18; H31 -3.75 2.37 3.29; H32 -2.84 3.67 4.14; H33 -3.36 3.89 2.44; C34 -1.69 2.57 2.73; O35 -1.48 1.38 3.13; C36 -0.73 3.51 2.14; H37 -0.98 4.51 2.50; C38 0.67 3.20 2.44; C39 1.40 3.94 3.50; H40 0.85 3.82 4.46; H41 2.41 3.54 3.60; H42 1.40 5.01 3.25; O43 1.22 2.17 1.93; Ir(s) 0.58 -3.13 0.01; Ir(s) -2.16 -3.06 0.02; Ir(s) -0.84 -0.73 -0.10; Ir(s) -0.87 3.88 -0.02; Ir(s) 0.56 1.55 -0.01; O(l) -0.36 -5.89 1.86; O(l) 0.09 6.19 1.91; O(l) -5.12 1.27 2.07"}}, "notes": ["Ir(acac)3* is bound differently on the clean face (C to 1 Ir (×4); O to 1 Ir (×2)), so the two faces' values are of unlike states.", "On the clean face, the reactants are still whole on both sides of the saddle, so it only changes how they're bound.", "In RPBE the reactant lies above the free molecule at this structure, so barriers and rates from that state mean little there."], "doubts": ["Some of these results are doubtful; see the notes after them."], "notes_on_the_results": {"doubts": ["In rev-vdW-DF2 1 of 6 starts of Ir(acac)3* didn't stay as they were. The lowest of those bonded to a spectator, or changed or pushed off one, 1.02 eV above the given state."]}, "run_times": ["a search for a fragment's layers with the learned potential PET-MAD (276 atoms): 7,503 s on 16 vCPUs (AMD EPYC).", "anneals by molecular dynamics, and relaxations with a learned potential, and not DFT (192 atoms): 112 s on one shared H100.", "relaxations with a learned potential, and not DFT (192 atoms): 3 s on one shared H100.", "rev-vdW-DF2 relaxation of a slab in our DFT code, 4 runs (192 atoms): 478 to 902 s each on 16 vCPUs (AMD EPYC).", "a run of our DFT code that needed more memory (192 atoms): 279 s on 16 vCPUs (AMD EPYC).", "rev-vdW-DF2 single point on a slab in our DFT code, with a search for lower electronic states (192 atoms): 841 s on 32 vCPUs (AMD EPYC).", "a search for a fragment's poses with the learned potential PET-MAD (193 atoms): 1,381 s on 16 vCPUs (AMD EPYC).", "a search for a step's saddles with the learned potential PET-MAD, 4 runs (193 to 235 atoms): 6,954 to 7,979 s each on 16 vCPUs (AMD EPYC, Intel Xeon).", "a search for a fragment's poses among spectators with the learned potential PET-MAD (235 atoms): 1,832 s on 16 vCPUs (AMD EPYC).", "rev-vdW-DF2 search for a saddle and its ends in our DFT code, with the learned potential PET-MAD choosing the steps, 2 runs (235 atoms): 5,518 to 6,917 s each on 32 vCPUs (Intel Xeon).", "r²SCAN+rVV10 single point on a slab in our DFT code, with a search for lower electronic states (192 atoms): 761 s on 16 vCPUs (AMD EPYC).", "optB88-vdW single point on a slab in our DFT code, with a search for lower electronic states (192 atoms): 290 s on 16 vCPUs (AMD EPYC).", "RPBE single point on a slab in our DFT code, with a search for lower electronic states (192 atoms): 187 s on 16 vCPUs (AMD EPYC).", "rev-vdW-DF2 single point on a slab in our DFT code, with a search for lower electronic states (192 atoms): 154 s on 16 vCPUs (AMD EPYC).", "a run of our DFT code that needed more memory (235 atoms): 3,127 s on 32 vCPUs (Intel Xeon).", "rev-vdW-DF2 single point on a slab in our DFT code, with a search for lower electronic states (235 atoms): 1,271 s on 60 vCPUs (AMD EPYC).", "r²SCAN+rVV10 single point on a slab in our DFT code, with a search for lower electronic states (235 atoms): 588 s on 32 vCPUs (AMD EPYC).", "optB88-vdW single point on a slab in our DFT code, with a search for lower electronic states (235 atoms): 268 s on 32 vCPUs (Intel Xeon).", "RPBE single point on a slab in our DFT code, with a search for lower electronic states (235 atoms): 151 s on 32 vCPUs (AMD EPYC).", "rev-vdW-DF2 force constants of an adsorbate by finite differences in our DFT code, 8 runs (235 atoms): 2,303 to 4,056 s each on 16 vCPUs (AMD EPYC, Intel Xeon)."]}